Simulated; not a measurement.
{"formula": "AgVAsO6", "space_group": "C2/c", "property": "magnetic ground state among collinear orders", "method": {"name": "r²SCAN", "program": "dft", "known_error": "On insulators without a U in our tests, it told rightly whether a magnet has a net moment or is an antiferromagnet in 124 of 135, missed measured ordered moments by 0.4 μB on average, and gave an order to 9 of 22 that really have none. Its competing phases and elements may have used one too. Put on one zero, their energies agreed within 0.13 meV per atom in nine of ten, but about one magnetic run in fifty ended in another state."}, "notes": ["The moments are spins alone, and a site's is that within a sphere whose radius is about 0.4 of its atom's shortest bond.", "A label such as O3 counts that element's sites, in the structure's order."], "caution": "Some of these results are doubtful; see the notes after them.", "structure": {"cell": {"a": 4.804, "b": 8.804, "c": 9.534, "beta": 92.13}, "sites": [["Ag", "4a", 0, 0, 0], ["V", "4e", 0, 0.3034, 0.25], ["As", "4e", 0, 0.631, 0.25], ["O", "8f", 0.1431, 0.4723, 0.3527], ["O", "8f", 0.1983, 0.2308, 0.8535], ["O", "8f", 0.1999, 0.156, 0.3621]], "relaxed_in": "r²SCAN", "starting_structure": "a calculated one from the Alexandria database"}, "values": {"magnetic_order": "antiferromagnetic", "kind_of_order_is_decided_in_this_method": false, "net_moment_μB_per_formula_unit": 0.0, "site_moments_μB": {"Ag": [0.43, -0.43], "O3": [0.09, -0.09], "O1": [0.06, -0.06]}, "list_of_orders": [{"order": "the ground state's order (spins opposed in all of the Ag–Ag pairs at 4.71 Å and 2/3 at 4.93 Å)", "energy_meV_per_magnetic_atom": -7.1}, {"order": "spins opposed in half of the Ag–Ag pairs at 4.71 Å and none at 4.93 Å", "energy_meV_per_magnetic_atom": -5.0}, {"order": "spins opposed in half of the Ag–Ag pairs at 4.71 Å and 2/3 at 4.93 Å", "energy_meV_per_magnetic_atom": -3.8}, {"order": "parallel spins", "energy_meV_per_magnetic_atom": 0}]}, "ground_state": {"method": "r²SCAN", "program": "dft", "energy_above_hull_meV_per_atom": 73}, "notes_on_the_results": {"notes": ["By their coarse meshes of k-points, the list's energies can be several meV off.", "The crystal's relaxation began in space group P-31c with 18 atoms in the primitive cell, and didn't keep that symmetry.", "The magnetic order is undecided, since the states that were compared may fill their orbitals differently. The values are for the one that ends lowest. Spins are opposed in all of the Ag–Ag pairs at 4.77 Å and in none at 4.80 Å. The spins form alternating (011) layers, 3.2 Å apart.", "This is the lowest state found from 13 collinear starts. The list's distances and energies, per Ag, are from rougher runs with fewer k-points, on the structure to which parallel spins first relaxed. With the two compared states relaxed and with the full k-points, this state lies 43 meV per Ag below parallel spins. The list leaves out further states, from +3.1 up.", "This order ends lower than in the list, after a relaxation that strains the crystal by up to 3.3% and shifts atoms by up to 0.36 Å.", "The starting structure's symmetry leaves electrons in a partly filled degenerate level, which this order's lower symmetry splits. Parallel spins weren't found with it split alike, so the difference between the two isn't a coupling of spins alone.", "Without a U, the gap in r²SCAN of a compound with moments on an open d shell can be several times too narrow."]}}